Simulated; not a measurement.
{"material": "TaPd₂ on BeTe(001)", "family": "metallic compounds on III–V and II–VI semiconductors", "design": {"semiconductor": "BeTe", "face": "(001)", "contact": "TaPd2"}, "name": "TaPd₂ on BeTe(001)", "semiconductor": "BeTe", "semiconductor_face": "(001)", "contact": "TaPd2", "contact_structure": "relaxed from COD 1523675", "contact_space_group": "Immm", "spin": "none, so any magnetic order is left out", "terminating_element": null, "segregated_element": null, "method": "Periodic cells of alternating semiconductor and contact, each with two interfaces and its own orientation of the contact, which takes the strain. The learned potential PET-MAD chose each cell's endings and arrangement. Our DFT code then relaxed all but the semiconductor's middle in r²SCAN (PAW, 480 eV). A barrier joins r²SCAN's Fermi level to the bulk's HSE06 band edges through the electrostatic potential in that middle, with spin–orbit coupling in the valence edge. It and the interface energy are means of the cell's two interfaces. The interface energy is against the bulk semiconductor and the strained contact, whose strain energy is the learned potential's, at the chemical potentials given, which are in the middle of any range that is left free, and against the pure element for any added atoms. That with no reservoir has each cell at the potentials that favour it least, of those that the two crystals allow. A relaxation has settled once its forces are under 0.12 eV/Å and the next step promises under 0.03 eV, or once they are under 0.35 eV/Å and two steps have gained under 0.03 eV.", "check_against_measurements": {"summary": "This method failed its comparison with measurements on such contacts. Against 47 published barriers of cleanly laid contacts on III–V crystals, nearly all pure metals and two on an antimony-covered face, it was 0.30 eV off (root mean square), and 0.19 eV too low on average. The difference between two contacts on one crystal was 0.22 eV off, which is worse than the 0.17 eV of predicting none, though the difference between two semiconductors under one metal did beat that. These compounds, the ordered alloys and interface energies are unchecked. So these values are this method's, and aren't known to be a real contact's.", "properties": {}}, "notes": ["every interface is clean and at 0 K; the search lets the outer 3 to 4 Å of each crystal mix, which for a reactive metal can take up most or all of the contact, as that may be only 11 Å thick", "the search is short and can miss the lowest arrangement, and the barriers have no image lowering or band bending", "the k-mesh is shifted to leave out the zone's centre, so states at a band's very edge aren't sampled; a negative barrier means that the Fermi level lies in the band, and its size is rough", "VASP supplied the band edges' small steps from the k-mesh to the true extrema, and the spin–orbit shift", "the comparison with measurements above has no II–VI crystal; in a separate one, electron barriers on ZnS, ZnTe and CdTe were nearly 0.4 eV too low"], "caution": "Some of these results are doubtful; see the notes after them.", "electron_barrier_eV": 1.89, "hole_barrier_eV": 0.52, "hse06_band_gap_eV": 2.41, "interface_energy_J_per_m2": 1.04, "interface_energy_with_no_reservoir_J_per_m2": 1.68, "values_are": "means over the cells", "cells_without_a_result": 0, "barrier_standard_error_eV": 0.21, "barrier_standard_error_is": "from the difference between a cell's two interfaces", "chemical_potentials_against_the_elements_eV": {"Be": -0.47, "Te": -0.47, "Ta": -0.7, "Pd": -0.35}, "cells": [{"contact_face": "(010)", "contact_strains_percent": [0.5, -1.8], "area_angstrom2": 48.1, "formula": "Be24Pd29Ta12Te27", "electron_barrier_eV": 1.85, "hole_barrier_eV": 0.56, "interface_energy_J_per_m2": 0.96, "rough_electron_barriers_at_the_semiconductors_upper_and_lower_faces_from_the_field_in_its_middle_eV": [1.15, 2.55], "k_mesh": [6, 4, 1], "largest_force_eV_per_angstrom": 0.069, "relaxation_settled": true, "thickest_mixed_layer_angstrom": 0.3, "contact_atoms": 41, "contact_atoms_over_3.6_angstrom_from_the_semiconductors": 26, "structure_from_the_learned_potential": {"lattice_angstrom": [[4.002, 4.002, 0.0], [-8.005, 4.002, 0.0], [-0.13, -0.011, 38.064]], "species": ["Ta", "Ta", "Pd", "Pd", "Pd", "Pd", "Be", "Ta", "Pd", "Pd", "Pd", "Pd", "Te", "Te", "Te", "Be", "Be", "Te", "Te", "Te", "Be", "Be", "Be", "Te", "Te", "Te", "Be", "Be", "Be", "Te", "Te", "Te", "Be", "Be", "Be", "Te", "Te", "Te", "Be", "Be", "Be", "Te", "Te", "Te", "Be", "Be", "Be", "Te", "Te", "Te", "Be", "Be", "Be", "Te", "Te", "Te", "Be", "Be", "Be", "Te", "Te", "Te", "Pd", "Pd", "Pd", "Pd", "Pd", "Ta", "Pd", "Pd", "Ta", "Pd", "Pd", "Ta", "Ta", "Ta", "Pd", "Pd", "Pd", "Pd", "Ta", "Ta", "Pd", "Pd", "Pd", "Pd", "Ta", "Ta", "Pd", "Pd", "Pd", "Pd"], "cartesian_positions_angstrom": [[0.124, 2.008, -15.113], [2.118, 4.015, -15.099], [-5.872, 3.964, -15.073], [-1.861, 3.998, -15.067], [-3.902, 5.965, -15.046], [-3.776, 1.986, -15.039], [-1.904, 2.254, -13.351], [-1.887, 6.02, -13.345], [-0.009, 0.029, -13.179], [2.026, 2.033, -13.159], [0.06, 4.065, -13.115], [-3.811, 3.89, -13.035], [-0.143, 2.025, -11.461], [-3.86, 5.987, -11.358], [-0.012, 5.988, -11.193], [-1.985, 1.976, -9.692], [-2.014, 6.046, -9.688], [2.014, 3.929, -8.551], [-6.017, 4.095, -8.539], [-1.996, 4.005, -8.426], [0.002, 0.003, -7.124], [0.086, 4.012, -7.068], [-4.087, 3.994, -7.067], [-4.008, 6.008, -5.657], [0.008, 1.999, -5.656], [0.001, 6.003, -5.642], [-2.001, 2.001, -4.245], [-2.001, 6.004, -4.245], [2.001, 2.001, -4.245], [-2.001, 4.002, -2.83], [-6.004, 4.002, -2.83], [2.001, 4.002, -2.83], [0.0, 0.0, -1.415], [0.0, 4.002, -1.415], [-4.002, 4.002, -1.415], [0.0, 2.001, 0.0], [0.0, 6.004, 0.0], [-4.002, 6.004, 0.0], [-2.001, 6.004, 1.415], [2.001, 2.001, 1.415], [-2.001, 2.001, 1.415], [-6.004, 4.002, 2.83], [2.001, 4.002, 2.83], [-2.001, 4.002, 2.83], [0.0, 4.002, 4.245], [-4.002, 4.002, 4.245], [0.0, 0.0, 4.245], [0.004, 6.002, 5.671], [-4.01, 6.002, 5.671], [-0.001, 2.0, 5.669], [-2.004, 6.004, 7.058], [1.991, 2.004, 7.076], [-1.996, 1.997, 7.075], [-1.991, 4.006, 8.492], [-6.018, 3.996, 8.495], [1.998, 4.0, 8.525], [-4.004, 4.001, 9.845], [-0.012, 3.984, 9.916], [0.003, 0.012, 9.916], [-3.998, 2.059, 11.33], [-4.003, 5.937, 11.336], [-0.002, 1.997, 11.379], [-1.997, 6.007, 13.156], [-5.987, 5.949, 13.246], [-2.026, 2.047, 13.247], [3.939, 4.026, 13.35], [0.052, 3.97, 13.352], [-4.013, 3.994, 13.52], [-3.994, 6.011, 15.221], [-0.015, 5.986, 15.226], [-0.007, 1.995, 15.218], [-2.029, 4.005, 15.24], [-5.988, 3.991, 15.237], [1.994, 3.996, 15.24], [-4.011, 3.999, 17.168], [-2.011, 6.001, 17.195], [0.014, 3.974, 17.175], [-2.004, 1.987, 17.162], [1.997, 2.003, 17.162], [3.98, 4.018, 17.174], [-0.004, 1.989, 19.106], [1.998, 3.99, 19.102], [-3.998, 5.988, 19.112], [-6.0, 3.986, 19.112], [-2.014, 4.008, 19.102], [-0.014, 6.008, 19.101], [-3.999, 3.99, 21.023], [-2.003, 5.998, 21.056], [0.0, 4.008, 21.036], [-1.981, 1.982, 21.016], [1.974, 2.005, 21.041], [3.99, 3.98, 21.057]]}, "structure_relaxed_in_r2scan": {"lattice_angstrom": [[4.002, 4.002, 0.0], [-8.005, 4.002, 0.0], [-0.115, 0.003, 38.024]], "species": ["Ta", "Ta", "Pd", "Pd", "Pd", "Pd", "Be", "Ta", "Pd", "Pd", "Pd", "Pd", "Te", "Te", "Te", "Be", "Be", "Te", "Te", "Te", "Be", "Be", "Be", "Te", "Te", "Te", "Be", "Be", "Be", "Te", "Te", "Te", "Be", "Be", "Be", "Te", "Te", "Te", "Be", "Be", "Be", "Te", "Te", "Te", "Be", "Be", "Be", "Te", "Te", "Te", "Be", "Be", "Be", "Te", "Te", "Te", "Be", "Be", "Be", "Te", "Te", "Te", "Pd", "Pd", "Pd", "Pd", "Pd", "Ta", "Pd", "Pd", "Ta", "Pd", "Pd", "Ta", "Ta", "Ta", "Pd", "Pd", "Pd", "Pd", "Ta", "Ta", "Pd", "Pd", "Pd", "Pd", "Ta", "Ta", "Pd", "Pd", "Pd", "Pd"], "cartesian_positions_angstrom": [[0.096, 2.001, -15.055], [2.11, 3.991, -15.072], [-5.897, 3.952, -15.052], [-1.866, 3.996, -15.029], [-3.912, 5.951, -15.042], [-3.807, 2.005, -15.04], [-2.047, 2.218, -13.336], [-1.895, 6.018, -13.327], [0.026, -0.001, -13.161], [2.033, 2.055, -13.142], [0.096, 4.099, -13.097], [-3.815, 3.911, -13.033], [-0.154, 2.019, -11.512], [-3.872, 5.977, -11.313], [-0.004, 6.019, -11.168], [-1.984, 1.977, -9.706], [-2.008, 6.049, -9.692], [2.029, 3.931, -8.547], [-6.014, 4.091, -8.521], [-1.974, 4.002, -8.434], [0.006, 0.005, -7.111], [0.093, 4.014, -7.067], [-4.074, 3.996, -7.07], [-4.007, 6.009, -5.658], [0.01, 2.001, -5.656], [0.004, 6.006, -5.646], [-2.001, 2.001, -4.245], [-2.001, 6.004, -4.245], [2.001, 2.001, -4.245], [-2.001, 4.002, -2.83], [-6.004, 4.002, -2.83], [2.001, 4.002, -2.83], [0.0, 0.0, -1.415], [0.0, 4.002, -1.415], [-4.002, 4.002, -1.415], [0.0, 2.001, 0.0], [0.0, 6.004, 0.0], [-4.002, 6.004, 0.0], [-2.001, 6.004, 1.415], [2.001, 2.001, 1.415], [-2.001, 2.001, 1.415], [-6.004, 4.002, 2.83], [2.001, 4.002, 2.83], [-2.001, 4.002, 2.83], [0.0, 4.002, 4.245], [-4.002, 4.002, 4.245], [0.0, 0.0, 4.245], [0.004, 6.004, 5.678], [-4.011, 6.002, 5.677], [-0.001, 2.001, 5.674], [-2.004, 6.002, 7.069], [1.99, 2.008, 7.087], [-1.994, 1.99, 7.087], [-1.98, 3.998, 8.498], [-6.03, 4.001, 8.499], [1.998, 4.0, 8.557], [-4.005, 3.997, 9.831], [-0.017, 4.0, 9.956], [0.011, -0.004, 9.955], [-4.026, 2.078, 11.319], [-3.99, 5.918, 11.313], [-0.005, 1.997, 11.404], [-2.012, 5.995, 13.138], [-5.978, 5.946, 13.226], [-2.033, 2.049, 13.227], [3.926, 4.028, 13.324], [0.07, 3.968, 13.327], [-4.003, 4.001, 13.521], [-3.995, 6.009, 15.201], [-0.018, 5.991, 15.2], [0.001, 1.993, 15.193], [-2.029, 4.006, 15.216], [-5.984, 3.987, 15.214], [1.998, 3.998, 15.213], [-4.009, 4.001, 17.151], [-2.002, 5.996, 17.193], [0.012, 3.978, 17.155], [-2.004, 1.987, 17.131], [1.996, 2.003, 17.137], [3.984, 4.013, 17.158], [-0.006, 1.994, 19.084], [1.994, 3.999, 19.08], [-4.008, 5.993, 19.098], [-6.004, 3.989, 19.101], [-2.012, 4.007, 19.089], [-0.007, 6.004, 19.087], [-3.995, 3.996, 21.001], [-1.997, 6.001, 21.036], [-0.001, 4.002, 21.05], [-1.984, 1.981, 21.003], [1.962, 2.01, 21.03], [3.98, 3.994, 21.05]]}}, {"contact_face": "(011)", "contact_strains_percent": [3.5, -3.5], "area_angstrom2": 80.1, "formula": "Be39Pd50Ta18Te35", "electron_barrier_eV": 1.74, "hole_barrier_eV": 0.67, "interface_energy_J_per_m2": 1.0, "depth_of_the_deepest_atom_whose_bonding_differs_from_the_bulks_angstrom": 4.2, "k_mesh": [4, 4, 1], "largest_force_eV_per_angstrom": 0.052, "relaxation_settled": true, "thickest_mixed_layer_angstrom": 1.4, "contact_atoms": 68, "contact_atoms_over_3.6_angstrom_from_the_semiconductors": 33, "structure_from_the_learned_potential": {"lattice_angstrom": [[4.002, 8.005, 0.0], [-8.005, 4.002, 0.0], [-1.666, 5.541, 33.322]], "species": ["Ta", "Ta", "Ta", "Ta", "Ta", "Ta", "Pd", "Pd", "Pd", "Pd", "Pd", "Pd", "Pd", "Pd", "Pd", "Pd", "Pd", "Pd", "Be", "Be", "Be", "Be", "Be", "Pd", "Te", "Te", "Te", "Te", "Te", "Be", "Be", "Be", "Be", "Be", "Te", "Te", "Te", "Te", "Te", "Be", "Be", "Be", "Be", "Be", "Te", "Te", "Te", "Te", "Te", "Be", "Be", "Be", "Be", "Be", "Te", "Te", "Te", "Te", "Te", "Be", "Be", "Be", "Be", "Be", "Te", "Te", "Te", "Te", "Te", "Be", "Be", "Be", "Be", "Be", "Te", "Te", "Te", "Te", "Te", "Be", "Be", "Be", "Be", "Be", "Te", "Te", "Te", "Te", "Te", "Pd", "Be", "Be", "Be", "Be", "Pd", "Pd", "Pd", "Pd", "Pd", "Pd", "Pd", "Pd", "Pd", "Pd", "Pd", "Pd", "Ta", "Ta", "Ta", "Ta", "Ta", "Ta", "Pd", "Pd", "Pd", "Pd", "Pd", "Pd", "Pd", "Pd", "Pd", "Pd", "Pd", "Pd", "Ta", "Ta", "Ta", "Ta", "Ta", "Ta", "Pd", "Pd", "Pd", "Pd", "Pd", "Pd", "Pd", "Pd", "Pd", "Pd", "Pd", "Pd"], "cartesian_positions_angstrom": [[3.083, 6.321, -13.233], [-1.605, 6.98, -13.219], [-2.908, 4.303, -13.19], [1.755, 3.625, -13.189], [-0.247, 9.668, -13.206], [0.446, 0.978, -13.166], [1.96, 8.542, -12.154], [-2.701, 9.274, -12.152], [-0.691, 3.168, -12.089], [0.613, 5.899, -12.136], [-4.098, 6.46, -12.089], [-5.36, 3.889, -12.054], [-3.137, 2.746, -10.884], [-5.107, 8.78, -10.925], [-3.826, 11.462, -10.864], [-0.478, 8.143, -10.908], [-1.819, 5.413, -10.885], [-6.594, 6.066, -10.636], [-2.743, 7.584, -10.652], [0.609, 4.272, -10.605], [1.914, 6.851, -10.552], [-0.947, 1.57, -10.391], [-1.548, 10.192, -10.349], [-3.97, 6.35, -9.226], [-5.997, 4.072, -8.702], [-2.054, 4.025, -8.577], [2.09, 8.088, -8.486], [1.919, 3.987, -8.486], [-1.923, 8.241, -8.423], [-4.002, 4.028, -7.14], [-4.003, 7.975, -7.099], [-7.922, 3.967, -7.092], [-0.114, 3.972, -7.077], [0.068, 8.016, -7.032], [0.002, 10.037, -5.669], [-4.01, 5.991, -5.66], [-3.998, 9.994, -5.668], [0.003, 1.977, -5.669], [0.004, 5.991, -5.675], [2.001, 6.004, -4.245], [-2.001, 2.001, -4.245], [-2.001, 6.004, -4.245], [-2.001, 10.006, -4.245], [-6.004, 6.004, -4.245], [2.001, 8.005, -2.83], [-2.001, 4.002, -2.83], [-2.001, 8.005, -2.83], [-6.004, 4.002, -2.83], [-6.004, 8.005, -2.83], [-4.002, 8.005, -1.415], [0.0, 0.0, -1.415], [0.0, 4.002, -1.415], [0.0, 8.005, -1.415], [-4.002, 4.002, -1.415], [-4.002, 10.006, 0.0], [0.0, 2.001, 0.0], [0.0, 6.004, 0.0], [0.0, 10.006, 0.0], [-4.002, 6.004, 0.0], [-2.001, 6.004, 1.415], [-2.001, 10.006, 1.415], [-6.004, 6.004, 1.415], [2.001, 6.004, 1.415], [-2.001, 2.001, 1.415], [-2.001, 8.005, 2.83], [-6.004, 4.002, 2.83], [-6.004, 8.005, 2.83], [2.001, 8.005, 2.83], [-2.001, 4.002, 2.83], [0.0, 4.002, 4.245], [0.0, 8.005, 4.245], [-4.002, 4.002, 4.245], [-4.002, 8.005, 4.245], [4.002, 8.005, 4.245], [-0.004, 6.017, 5.609], [0.007, 10.02, 5.682], [-4.025, 5.97, 5.69], [-4.007, 10.017, 5.656], [-0.006, 1.985, 5.692], [-1.981, 6.024, 7.019], [1.965, 5.995, 7.025], [-2.007, 10.043, 7.092], [-6.023, 5.923, 7.152], [-2.026, 2.013, 7.169], [-2.079, 7.994, 8.4], [1.923, 4.004, 8.422], [2.03, 7.984, 8.528], [-1.634, 4.093, 8.533], [-6.017, 3.924, 8.672], [-3.338, 2.405, 9.647], [-4.07, 11.398, 10.326], [-0.697, 7.985, 10.391], [-2.225, 5.339, 10.56], [-5.41, 8.64, 10.587], [0.231, 4.104, 10.648], [-4.401, 4.675, 10.831], [-3.106, 7.455, 10.874], [1.598, 6.789, 10.898], [-1.061, 1.443, 10.912], [-1.766, 10.116, 10.919], [-5.576, 6.912, 12.037], [-0.842, 6.321, 12.052], [-4.172, 9.743, 12.073], [0.457, 9.034, 12.083], [-2.19, 3.646, 12.087], [-6.881, 4.378, 12.091], [1.345, 5.188, 13.129], [-3.34, 5.887, 13.153], [-1.976, 8.538, 13.156], [0.01, 2.586, 13.176], [2.686, 7.905, 13.172], [-4.658, 3.242, 13.177], [-3.054, 10.779, 14.357], [0.276, 7.429, 14.336], [-4.412, 8.091, 14.312], [-1.08, 4.773, 14.345], [-5.741, 5.44, 14.374], [-2.402, 2.103, 14.365], [-0.854, 9.656, 15.487], [2.484, 6.32, 15.467], [-2.193, 7.0, 15.484], [1.139, 3.668, 15.494], [-3.53, 4.325, 15.506], [-0.193, 0.992, 15.496], [1.385, 8.53, 16.638], [-3.283, 9.201, 16.623], [0.051, 5.876, 16.623], [-4.621, 6.547, 16.641], [-1.289, 3.207, 16.656], [-5.957, 3.866, 16.65], [3.628, 7.406, 17.793], [-1.034, 8.082, 17.801], [2.306, 4.76, 17.789], [-2.372, 5.435, 17.799], [0.947, 2.092, 17.795], [-3.717, 2.736, 17.805], [-2.171, 10.296, 18.942], [1.176, 6.963, 18.937], [-3.484, 7.661, 18.928], [-0.146, 4.348, 18.924], [-4.85, 4.982, 18.909], [-1.512, 1.616, 18.945]]}, "structure_relaxed_in_r2scan": {"lattice_angstrom": [[4.002, 8.005, 0.0], [-8.005, 4.002, 0.0], [-1.705, 5.559, 33.33]], "species": ["Ta", "Ta", "Ta", "Ta", "Ta", "Ta", "Pd", "Pd", "Pd", "Pd", "Pd", "Pd", "Pd", "Pd", "Pd", "Pd", "Pd", "Pd", "Be", "Be", "Be", "Be", "Be", "Pd", "Te", "Te", "Te", "Te", "Te", "Be", "Be", "Be", "Be", "Be", "Te", "Te", "Te", "Te", "Te", "Be", "Be", "Be", "Be", "Be", "Te", "Te", "Te", "Te", "Te", "Be", "Be", "Be", "Be", "Be", "Te", "Te", "Te", "Te", "Te", "Be", "Be", "Be", "Be", "Be", "Te", "Te", "Te", "Te", "Te", "Be", "Be", "Be", "Be", "Be", "Te", "Te", "Te", "Te", "Te", "Be", "Be", "Be", "Be", "Be", "Te", "Te", "Te", "Te", "Te", "Pd", "Be", "Be", "Be", "Be", "Pd", "Pd", "Pd", "Pd", "Pd", "Pd", "Pd", "Pd", "Pd", "Pd", "Pd", "Pd", "Ta", "Ta", "Ta", "Ta", "Ta", "Ta", "Pd", "Pd", "Pd", "Pd", "Pd", "Pd", "Pd", "Pd", "Pd", "Pd", "Pd", "Pd", "Ta", "Ta", "Ta", "Ta", "Ta", "Ta", "Pd", "Pd", "Pd", "Pd", "Pd", "Pd", "Pd", "Pd", "Pd", "Pd", "Pd", "Pd"], "cartesian_positions_angstrom": [[3.093, 6.326, -13.211], [-1.604, 6.974, -13.2], [-2.921, 4.305, -13.162], [1.743, 3.621, -13.191], [-0.249, 9.672, -13.195], [0.435, 0.987, -13.172], [1.966, 8.566, -12.179], [-2.681, 9.281, -12.16], [-0.689, 3.168, -12.081], [0.61, 5.9, -12.145], [-4.111, 6.461, -12.105], [-5.34, 3.916, -12.064], [-3.119, 2.761, -10.851], [-5.12, 8.79, -10.93], [-3.801, 11.476, -10.876], [-0.462, 8.154, -10.892], [-1.867, 5.404, -10.873], [-6.6, 6.049, -10.618], [-2.689, 7.574, -10.651], [0.65, 4.252, -10.612], [1.942, 6.868, -10.568], [-0.969, 1.564, -10.393], [-1.509, 10.207, -10.354], [-3.987, 6.416, -9.226], [-6.007, 4.063, -8.679], [-2.052, 4.014, -8.572], [2.042, 8.072, -8.48], [1.948, 4.013, -8.44], [-1.933, 8.269, -8.384], [-4.008, 4.045, -7.151], [-3.988, 7.973, -7.073], [-7.952, 3.959, -7.111], [-0.104, 3.947, -7.074], [0.057, 8.019, -7.028], [0.002, 10.045, -5.667], [-4.005, 5.99, -5.649], [-4.004, 9.996, -5.658], [-0.001, 1.963, -5.669], [-0.001, 5.985, -5.676], [2.001, 6.004, -4.245], [-2.001, 2.001, -4.245], [-2.001, 6.004, -4.245], [-2.001, 10.006, -4.245], [-6.004, 6.004, -4.245], [2.001, 8.005, -2.83], [-2.001, 4.002, -2.83], [-2.001, 8.005, -2.83], [-6.004, 4.002, -2.83], [-6.004, 8.005, -2.83], [-4.002, 8.005, -1.415], [0.0, 0.0, -1.415], [0.0, 4.002, -1.415], [0.0, 8.005, -1.415], [-4.002, 4.002, -1.415], [-4.002, 10.006, 0.0], [0.0, 2.001, 0.0], [0.0, 6.004, 0.0], [0.0, 10.006, 0.0], [-4.002, 6.004, 0.0], [-2.001, 6.004, 1.415], [-2.001, 10.006, 1.415], [-6.004, 6.004, 1.415], [2.001, 6.004, 1.415], [-2.001, 2.001, 1.415], [-2.001, 8.005, 2.83], [-6.004, 4.002, 2.83], [-6.004, 8.005, 2.83], [2.001, 8.005, 2.83], [-2.001, 4.002, 2.83], [0.0, 4.002, 4.245], [0.0, 8.005, 4.245], [-4.002, 4.002, 4.245], [-4.002, 8.005, 4.245], [4.002, 8.005, 4.245], [0.001, 6.015, 5.611], [0.011, 10.023, 5.678], [-4.035, 5.972, 5.694], [-4.006, 10.012, 5.652], [-0.014, 1.983, 5.698], [-1.984, 6.03, 7.014], [1.967, 5.975, 7.036], [-2.002, 10.024, 7.075], [-6.042, 5.916, 7.167], [-2.029, 2.023, 7.174], [-2.039, 8.0, 8.375], [1.994, 3.986, 8.447], [2.025, 7.985, 8.504], [-1.649, 4.116, 8.506], [-6.035, 3.889, 8.651], [-3.326, 2.395, 9.623], [-4.064, 11.395, 10.328], [-0.681, 8.012, 10.376], [-2.212, 5.314, 10.559], [-5.488, 8.663, 10.63], [0.211, 4.071, 10.614], [-4.389, 4.647, 10.799], [-3.101, 7.45, 10.866], [1.609, 6.825, 10.902], [-1.05, 1.431, 10.875], [-1.759, 10.113, 10.902], [-5.578, 6.881, 12.044], [-0.841, 6.318, 12.046], [-4.165, 9.751, 12.078], [0.474, 9.053, 12.084], [-2.161, 3.646, 12.11], [-6.855, 4.388, 12.071], [1.358, 5.182, 13.104], [-3.303, 5.859, 13.125], [-1.956, 8.538, 13.118], [0.041, 2.567, 13.149], [2.71, 7.92, 13.144], [-4.646, 3.236, 13.157], [-3.048, 10.791, 14.35], [0.286, 7.424, 14.313], [-4.396, 8.083, 14.279], [-1.056, 4.769, 14.355], [-5.723, 5.423, 14.375], [-2.39, 2.115, 14.379], [-0.846, 9.664, 15.476], [2.485, 6.313, 15.443], [-2.191, 7.002, 15.464], [1.148, 3.662, 15.492], [-3.525, 4.322, 15.511], [-0.187, 1.002, 15.503], [1.392, 8.535, 16.634], [-3.288, 9.207, 16.593], [0.052, 5.894, 16.603], [-4.624, 6.561, 16.633], [-1.292, 3.214, 16.677], [-5.956, 3.876, 16.66], [3.609, 7.409, 17.784], [-1.042, 8.093, 17.773], [2.296, 4.771, 17.768], [-2.382, 5.448, 17.788], [0.936, 2.103, 17.801], [-3.732, 2.737, 17.81], [-2.202, 10.293, 18.934], [1.144, 6.98, 18.923], [-3.498, 7.696, 18.913], [-0.163, 4.366, 18.924], [-4.867, 4.995, 18.903], [-1.528, 1.638, 18.952]]}}, {"contact_face": "(001)", "contact_strains_percent": [-1.5, -1.8], "area_angstrom2": 64.1, "formula": "Be32Pd48Ta18Te28", "electron_barrier_eV": 1.94, "hole_barrier_eV": 0.47, "interface_energy_J_per_m2": 1.06, "k_mesh": [6, 2, 1], "largest_force_eV_per_angstrom": 0.034, "relaxation_settled": true, "thickest_mixed_layer_angstrom": 0.0, "contact_atoms": 66, "contact_atoms_over_3.6_angstrom_from_the_semiconductors": 46, "structure_from_the_learned_potential": {"lattice_angstrom": [[4.002, 4.002, 0.0], [-8.005, 8.005, 0.0], [-2.009, 1.984, 36.408]], "species": ["Ta", "Ta", "Ta", "Ta", "Ta", "Ta", "Pd", "Pd", "Pd", "Pd", "Pd", "Pd", "Pd", "Pd", "Pd", "Pd", "Pd", "Pd", "Be", "Be", "Be", "Be", "Te", "Te", "Te", "Te", "Be", "Be", "Be", "Be", "Te", "Te", "Te", "Te", "Be", "Be", "Be", "Be", "Te", "Te", "Te", "Te", "Be", "Be", "Be", "Be", "Te", "Te", "Te", "Te", "Be", "Be", "Be", "Be", "Te", "Te", "Te", "Te", "Be", "Be", "Be", "Be", "Te", "Te", "Te", "Te", "Be", "Be", "Be", "Be", "Te", "Te", "Te", "Te", "Be", "Be", "Be", "Be", "Pd", "Pd", "Pd", "Pd", "Pd", "Pd", "Pd", "Pd", "Pd", "Pd", "Pd", "Pd", "Ta", "Ta", "Ta", "Ta", "Ta", "Ta", "Pd", "Pd", "Pd", "Pd", "Pd", "Pd", "Pd", "Pd", "Pd", "Pd", "Pd", "Pd", "Ta", "Ta", "Ta", "Ta", "Ta", "Ta", "Pd", "Pd", "Pd", "Pd", "Pd", "Pd", "Pd", "Pd", "Pd", "Pd", "Pd", "Pd"], "cartesian_positions_angstrom": [[-5.325, 7.331, -13.939], [-2.656, 4.672, -13.939], [-3.33, 9.345, -13.918], [-0.649, 6.66, -13.918], [2.014, 4.0, -13.877], [0.012, 2.0, -13.835], [-0.984, 9.013, -12.59], [-2.995, 6.995, -12.589], [-5.627, 9.643, -12.507], [1.65, 6.362, -12.51], [-0.359, 4.366, -12.51], [-3.617, 11.642, -12.509], [0.011, 2.0, -11.113], [2.017, 4.001, -11.13], [-0.686, 6.703, -11.038], [-3.288, 9.302, -11.034], [-2.736, 4.715, -10.972], [-5.243, 7.288, -10.968], [-4.977, 5.119, -10.308], [-3.008, 6.879, -10.305], [-5.718, 9.872, -10.139], [1.715, 6.141, -10.144], [-5.979, 8.076, -8.528], [-2.023, 3.932, -8.526], [2.003, 4.006, -8.502], [-1.999, 8.008, -8.422], [0.002, 0.03, -7.128], [-0.0, 3.973, -7.127], [-3.943, 3.941, -7.038], [-4.064, 8.066, -7.038], [0.001, 2.002, -5.67], [-0.004, 5.956, -5.656], [-4.001, 6.002, -5.679], [-3.996, 10.053, -5.657], [-6.004, 6.004, -4.245], [2.001, 2.001, -4.245], [2.001, 6.004, -4.245], [-2.001, 6.004, -4.245], [-6.004, 8.005, -2.83], [2.001, 4.002, -2.83], [-2.001, 4.002, -2.83], [-2.001, 8.005, -2.83], [0.0, 8.005, -1.415], [-4.002, 8.005, -1.415], [0.0, 0.0, -1.415], [0.0, 4.002, -1.415], [-4.002, 6.004, 0.0], [-4.002, 10.006, 0.0], [0.0, 2.001, 0.0], [0.0, 6.004, 0.0], [2.001, 6.004, 1.415], [-2.001, 6.004, 1.415], [-2.001, 10.006, 1.415], [2.001, 2.001, 1.415], [-2.001, 4.002, 2.83], [-2.001, 8.005, 2.83], [-6.004, 8.005, 2.83], [2.001, 4.002, 2.83], [0.0, 0.0, 4.245], [0.0, 4.002, 4.245], [-4.002, 4.002, 4.245], [-4.002, 8.005, 4.245], [-0.041, 1.995, 5.655], [-0.001, 6.002, 5.67], [-3.966, 6.008, 5.656], [-4.002, 10.004, 5.676], [1.942, 2.06, 7.039], [-1.946, 9.944, 7.043], [1.972, 6.0, 7.122], [-1.977, 6.001, 7.124], [-6.006, 8.003, 8.423], [-2.0, 3.997, 8.497], [-1.93, 8.02, 8.525], [1.935, 3.977, 8.525], [-4.131, 4.286, 10.134], [0.138, 3.709, 10.135], [-4.867, 9.014, 10.298], [-3.123, 10.973, 10.305], [2.719, 3.244, 10.966], [-2.706, 8.738, 10.97], [0.71, 1.286, 11.029], [-4.696, 6.69, 11.028], [-1.996, 3.984, 11.126], [0.005, 5.989, 11.109], [-2.36, 6.36, 12.503], [-1.63, 1.614, 12.504], [-4.355, 4.352, 12.504], [0.365, 3.623, 12.504], [-4.988, 8.995, 12.582], [-7.006, 6.986, 12.584], [0.005, 5.987, 13.833], [-1.996, 3.985, 13.873], [0.664, 1.322, 13.913], [-4.658, 6.648, 13.914], [-2.668, 8.653, 13.933], [2.677, 3.318, 13.933], [-4.32, 4.308, 15.321], [-1.674, 1.662, 15.328], [-6.997, 6.99, 15.363], [-2.317, 6.311, 15.329], [0.329, 3.665, 15.32], [-5.0, 8.987, 15.363], [0.007, 5.988, 16.779], [2.666, 3.328, 16.79], [-2.653, 8.647, 16.79], [-1.994, 3.986, 16.788], [0.662, 1.33, 16.785], [-4.652, 6.643, 16.786], [0.332, 3.656, 18.201], [-4.998, 8.986, 18.201], [-2.324, 6.312, 18.201], [-1.669, 1.654, 18.2], [-7.0, 6.986, 18.201], [-4.325, 4.311, 18.201], [0.006, 5.986, 19.615], [2.662, 3.33, 19.618], [-2.651, 8.643, 19.617], [-1.995, 3.985, 19.623], [0.664, 1.326, 19.613], [-4.655, 6.644, 19.613], [0.328, 3.663, 21.083], [-4.994, 8.991, 21.04], [-2.317, 6.308, 21.075], [-1.672, 1.664, 21.076], [-7.0, 6.984, 21.04], [-4.317, 4.308, 21.082]]}, "structure_relaxed_in_r2scan": {"lattice_angstrom": [[4.002, 4.002, 0.0], [-8.005, 8.005, 0.0], [-2.004, 1.985, 36.403]], "species": ["Ta", "Ta", "Ta", "Ta", "Ta", "Ta", "Pd", "Pd", "Pd", "Pd", "Pd", "Pd", "Pd", "Pd", "Pd", "Pd", "Pd", "Pd", "Be", "Be", "Be", "Be", "Te", "Te", "Te", "Te", "Be", "Be", "Be", "Be", "Te", "Te", "Te", "Te", "Be", "Be", "Be", "Be", "Te", "Te", "Te", "Te", "Be", "Be", "Be", "Be", "Te", "Te", "Te", "Te", "Be", "Be", "Be", "Be", "Te", "Te", "Te", "Te", "Be", "Be", "Be", "Be", "Te", "Te", "Te", "Te", "Be", "Be", "Be", "Be", "Te", "Te", "Te", "Te", "Be", "Be", "Be", "Be", "Pd", "Pd", "Pd", "Pd", "Pd", "Pd", "Pd", "Pd", "Pd", "Pd", "Pd", "Pd", "Ta", "Ta", "Ta", "Ta", "Ta", "Ta", "Pd", "Pd", "Pd", "Pd", "Pd", "Pd", "Pd", "Pd", "Pd", "Pd", "Pd", "Pd", "Ta", "Ta", "Ta", "Ta", "Ta", "Ta", "Pd", "Pd", "Pd", "Pd", "Pd", "Pd", "Pd", "Pd", "Pd", "Pd", "Pd", "Pd"], "cartesian_positions_angstrom": [[-5.33, 7.341, -13.921], [-2.653, 4.667, -13.922], [-3.33, 9.355, -13.879], [-0.651, 6.655, -13.88], [2.012, 4.003, -13.859], [0.011, 2.002, -13.795], [-0.979, 9.018, -12.588], [-3.002, 6.992, -12.588], [-5.62, 9.649, -12.505], [1.639, 6.362, -12.506], [-0.368, 4.367, -12.495], [-3.614, 11.644, -12.494], [0.01, 2.001, -11.1], [2.01, 4.003, -11.13], [-0.694, 6.714, -11.035], [-3.287, 9.295, -11.034], [-2.729, 4.711, -10.98], [-5.254, 7.296, -10.979], [-4.965, 5.128, -10.31], [-3.019, 6.877, -10.309], [-5.722, 9.859, -10.157], [1.732, 6.153, -10.158], [-5.962, 8.063, -8.508], [-2.038, 3.946, -8.506], [2.004, 4.005, -8.495], [-1.999, 8.008, -8.406], [0.012, 0.023, -7.126], [-0.007, 3.983, -7.126], [-3.956, 3.942, -7.03], [-4.046, 8.067, -7.03], [0.001, 2.003, -5.676], [0.0, 5.961, -5.649], [-4.002, 6.004, -5.669], [-4.002, 10.051, -5.65], [-6.004, 6.004, -4.245], [2.001, 2.001, -4.245], [2.001, 6.004, -4.245], [-2.001, 6.004, -4.245], [-6.004, 8.005, -2.83], [2.001, 4.002, -2.83], [-2.001, 4.002, -2.83], [-2.001, 8.005, -2.83], [0.0, 8.005, -1.415], [-4.002, 8.005, -1.415], [0.0, 0.0, -1.415], [0.0, 4.002, -1.415], [-4.002, 6.004, 0.0], [-4.002, 10.006, 0.0], [0.0, 2.001, 0.0], [0.0, 6.004, 0.0], [2.001, 6.004, 1.415], [-2.001, 6.004, 1.415], [-2.001, 10.006, 1.415], [2.001, 2.001, 1.415], [-2.001, 4.002, 2.83], [-2.001, 8.005, 2.83], [-6.004, 8.005, 2.83], [2.001, 4.002, 2.83], [0.0, 0.0, 4.245], [0.0, 4.002, 4.245], [-4.002, 4.002, 4.245], [-4.002, 8.005, 4.245], [-0.038, 2.001, 5.65], [0.001, 6.002, 5.678], [-3.963, 6.003, 5.65], [-4.0, 10.005, 5.668], [1.945, 2.045, 7.033], [-1.942, 9.958, 7.035], [1.984, 5.992, 7.126], [-1.982, 6.009, 7.125], [-6.002, 8.003, 8.409], [-1.999, 3.999, 8.496], [-1.94, 8.038, 8.507], [1.949, 3.961, 8.51], [-4.145, 4.267, 10.158], [0.155, 3.718, 10.159], [-4.867, 9.021, 10.31], [-3.119, 10.965, 10.311], [2.718, 3.251, 10.98], [-2.702, 8.729, 10.981], [0.72, 1.282, 11.034], [-4.706, 6.695, 11.035], [-1.993, 3.989, 11.13], [0.008, 5.99, 11.101], [-2.357, 6.368, 12.495], [-1.629, 1.61, 12.494], [-4.351, 4.362, 12.506], [0.365, 3.615, 12.506], [-4.982, 9.002, 12.588], [-7.008, 6.979, 12.589], [0.008, 5.989, 13.795], [-1.993, 3.988, 13.86], [0.659, 1.325, 13.88], [-4.646, 6.651, 13.88], [-2.657, 8.653, 13.922], [2.673, 3.325, 13.921], [-4.317, 4.314, 15.315], [-1.674, 1.667, 15.323], [-6.993, 6.986, 15.356], [-2.312, 6.308, 15.323], [0.331, 3.661, 15.315], [-4.998, 8.994, 15.356], [0.008, 5.988, 16.784], [2.668, 3.328, 16.794], [-2.653, 8.648, 16.794], [-1.993, 3.987, 16.8], [0.662, 1.329, 16.785], [-4.648, 6.645, 16.785], [0.339, 3.655, 18.202], [-5.001, 8.996, 18.202], [-2.319, 6.314, 18.202], [-1.668, 1.659, 18.202], [-6.991, 6.983, 18.202], [-4.326, 4.318, 18.202], [0.008, 5.988, 19.603], [2.665, 3.333, 19.618], [-2.65, 8.643, 19.618], [-1.993, 3.987, 19.619], [0.666, 1.326, 19.61], [-4.653, 6.647, 19.609], [0.334, 3.664, 21.088], [-4.999, 8.992, 21.047], [-2.313, 6.307, 21.08], [-1.674, 1.666, 21.081], [-6.993, 6.985, 21.047], [-4.321, 4.309, 21.088]]}}, {"contact_face": "(001)", "contact_strains_percent": [0.4, -3.6], "area_angstrom2": 96.1, "formula": "Be46Pd73Ta27Te48", "electron_barrier_eV": 2.04, "hole_barrier_eV": 0.37, "interface_energy_J_per_m2": 1.12, "rough_electron_barriers_at_the_semiconductors_upper_and_lower_faces_from_the_field_in_its_middle_eV": [2.47, 1.61], "k_mesh": [4, 2, 1], "largest_force_eV_per_angstrom": 0.063, "relaxation_settled": true, "thickest_mixed_layer_angstrom": 2.0, "contact_atoms": 100, "contact_atoms_over_3.6_angstrom_from_the_semiconductors": 65, "structure_from_the_learned_potential": {"lattice_angstrom": [[8.005, 0.0, 0.0], [0.0, 12.007, 0.0], [-0.176, 5.479, 38.265]], "species": ["Ta", "Ta", "Ta", "Ta", "Ta", "Ta", "Ta", "Ta", "Ta", "Pd", "Pd", "Pd", "Pd", "Pd", "Pd", "Pd", "Pd", "Pd", "Pd", "Pd", "Pd", "Pd", "Pd", "Pd", "Pd", "Pd", "Pd", "Be", "Be", "Be", "Be", "Be", "Te", "Te", "Te", "Te", "Te", "Te", "Be", "Be", "Be", "Be", "Be", "Be", "Te", "Te", "Te", "Te", "Te", "Te", "Be", "Be", "Be", "Be", "Be", "Be", "Te", "Te", "Te", "Te", "Te", "Te", "Be", "Be", "Be", "Be", "Be", "Be", "Te", "Te", "Te", "Te", "Te", "Te", "Be", "Be", "Be", "Be", "Be", "Be", "Te", "Te", "Te", "Te", "Te", "Te", "Be", "Be", "Be", "Be", "Be", "Be", "Te", "Te", "Te", "Te", "Te", "Te", "Be", "Be", "Be", "Be", "Be", "Be", "Te", "Te", "Te", "Te", "Te", "Te", "Be", "Be", "Be", "Pd", "Te", "Te", "Te", "Te", "Te", "Te", "Be", "Be", "Pd", "Pd", "Pd", "Pd", "Pd", "Pd", "Pd", "Pd", "Pd", "Pd", "Pd", "Pd", "Pd", "Pd", "Pd", "Pd", "Pd", "Pd", "Ta", "Ta", "Ta", "Ta", "Ta", "Ta", "Ta", "Ta", "Ta", "Pd", "Pd", "Pd", "Pd", "Pd", "Pd", "Pd", "Pd", "Pd", "Pd", "Pd", "Pd", "Pd", "Pd", "Pd", "Pd", "Pd", "Pd", "Ta", "Ta", "Ta", "Ta", "Ta", "Ta", "Ta", "Ta", "Ta", "Pd", "Pd", "Pd", "Pd", "Pd", "Pd", "Pd", "Pd", "Pd", "Pd", "Pd", "Pd", "Pd", "Pd", "Pd", "Pd", "Pd", "Pd"], "cartesian_positions_angstrom": [[3.045, 7.258, -13.744], [1.227, 0.602, -13.725], [2.129, 9.936, -13.737], [0.336, 3.29, -13.696], [3.928, 4.574, -13.71], [5.687, 11.274, -13.7], [6.612, 8.592, -13.69], [4.761, 1.912, -13.677], [7.509, 5.951, -13.661], [4.328, 9.288, -12.399], [5.245, 6.555, -12.36], [7.008, 1.297, -12.356], [2.53, 2.588, -12.331], [1.755, 5.293, -12.326], [6.122, 3.927, -12.307], [7.972, 10.58, -12.329], [3.381, 11.886, -12.297], [0.904, 7.975, -12.28], [6.576, 8.57, -10.968], [5.69, 11.254, -10.94], [7.534, 5.948, -10.9], [4.721, 1.905, -10.881], [1.084, 0.608, -10.88], [3.217, 7.317, -10.836], [0.359, 3.311, -10.783], [3.874, 4.567, -10.76], [2.36, 9.979, -10.423], [4.554, 9.449, -10.103], [6.873, 1.668, -10.04], [5.368, 6.208, -10.014], [2.45, 2.17, -9.988], [1.761, 5.804, -9.997], [6.021, 3.991, -8.724], [1.855, 8.017, -8.578], [2.198, 11.966, -8.548], [6.176, 11.986, -8.433], [2.022, 3.986, -8.413], [5.773, 7.986, -8.402], [0.184, 11.976, -7.097], [4.146, 0.036, -7.082], [7.888, 8.033, -7.099], [4.094, 3.999, -7.069], [7.948, 3.996, -7.071], [3.778, 8.003, -7.012], [4.027, 2.014, -5.663], [3.989, 5.99, -5.654], [3.992, 10.026, -5.656], [0.014, 1.99, -5.679], [-0.023, 6.011, -5.695], [0.014, 9.997, -5.664], [6.004, 10.006, -4.245], [6.004, 2.001, -4.245], [6.004, 6.004, -4.245], [2.001, 10.006, -4.245], [2.001, 2.001, -4.245], [2.001, 6.004, -4.245], [6.004, 12.007, -2.83], [6.004, 4.002, -2.83], [6.004, 8.005, -2.83], [2.001, 12.007, -2.83], [2.001, 4.002, -2.83], [2.001, 8.005, -2.83], [0.0, 8.005, -1.415], [0.0, 0.0, -1.415], [0.0, 4.002, -1.415], [4.002, 8.005, -1.415], [4.002, 0.0, -1.415], [4.002, 4.002, -1.415], [0.0, 10.006, 0.0], [0.0, 2.001, 0.0], [0.0, 6.004, 0.0], [4.002, 10.006, 0.0], [4.002, 2.001, 0.0], [4.002, 6.004, 0.0], [2.001, 6.004, 1.415], [2.001, 10.006, 1.415], [2.001, 2.001, 1.415], [6.004, 6.004, 1.415], [6.004, 10.006, 1.415], [6.004, 2.001, 1.415], [2.001, 8.005, 2.83], [2.001, 12.007, 2.83], [2.001, 4.002, 2.83], [6.004, 8.005, 2.83], [6.004, 12.007, 2.83], [6.004, 4.002, 2.83], [4.002, 4.002, 4.245], [4.002, 8.005, 4.245], [4.002, 0.0, 4.245], [8.005, 4.002, 4.245], [8.005, 8.005, 4.245], [8.005, 0.0, 4.245], [3.945, 6.007, 5.64], [3.996, 10.006, 5.678], [4.04, 1.996, 5.634], [-0.04, 6.008, 5.656], [0.014, 9.999, 5.669], [8.043, 2.002, 5.642], [5.929, 5.903, 7.065], [2.05, 2.025, 7.078], [6.03, 10.034, 7.096], [6.05, 2.005, 7.078], [1.948, 5.988, 7.101], [1.978, 10.039, 7.143], [5.761, 7.981, 8.423], [2.302, 0.027, 8.486], [5.837, 3.946, 8.494], [2.053, 4.03, 8.488], [6.161, 12.02, 8.542], [1.858, 7.99, 8.619], [7.735, 7.491, 9.549], [7.949, 3.996, 9.585], [0.266, 0.463, 9.504], [3.776, 7.908, 10.5], [7.451, 5.778, 11.216], [0.337, 2.198, 11.253], [3.368, 5.404, 11.611], [4.966, 0.416, 11.738], [1.446, 10.661, 11.824], [5.919, 9.112, 11.818], [2.419, 8.117, 12.299], [4.212, 2.833, 12.425], [5.544, 4.737, 12.974], [2.037, 3.408, 12.996], [3.732, 10.071, 13.025], [1.23, 6.128, 13.042], [6.402, 2.148, 13.047], [2.771, 0.81, 13.061], [0.22, 8.668, 13.094], [7.219, 11.409, 13.09], [4.559, 7.341, 13.148], [7.749, 4.081, 14.544], [6.903, 6.73, 14.556], [0.607, 1.417, 14.569], [5.046, 0.097, 14.585], [3.314, 5.359, 14.603], [5.924, 9.383, 14.596], [1.504, 10.752, 14.596], [4.21, 2.745, 14.626], [2.403, 8.084, 14.646], [5.553, 4.743, 15.957], [7.274, 11.412, 15.947], [1.943, 3.388, 15.961], [1.088, 6.062, 15.967], [2.825, 0.748, 15.969], [0.167, 8.738, 15.976], [4.645, 7.382, 15.981], [6.421, 2.082, 15.975], [3.733, 10.086, 15.987], [6.868, 6.743, 17.395], [3.303, 5.398, 17.391], [7.752, 4.076, 17.399], [5.957, 9.412, 17.39], [2.409, 8.076, 17.41], [5.071, 0.08, 17.384], [1.504, 10.742, 17.384], [4.187, 2.743, 17.4], [0.618, 1.4, 17.399], [4.634, 7.41, 18.845], [1.077, 6.073, 18.846], [5.526, 4.746, 18.84], [3.738, 10.083, 18.841], [0.178, 8.744, 18.844], [2.85, 0.737, 18.838], [7.292, 11.411, 18.838], [1.962, 3.403, 18.844], [6.41, 2.076, 18.843], [2.402, 8.074, 20.26], [6.85, 6.744, 20.264], [3.294, 5.407, 20.257], [1.514, 10.739, 20.256], [5.959, 9.412, 20.261], [0.628, 1.398, 20.257], [5.075, 0.073, 20.258], [7.742, 4.072, 20.259], [4.186, 2.74, 20.253], [4.622, 7.416, 21.679], [1.068, 6.075, 21.674], [5.517, 4.749, 21.666], [3.741, 10.081, 21.674], [0.179, 8.745, 21.674], [2.857, 0.738, 21.669], [7.305, 11.41, 21.675], [1.963, 3.406, 21.673], [6.416, 2.073, 21.667], [2.391, 8.077, 23.126], [6.839, 6.75, 23.124], [3.293, 5.41, 23.126], [1.522, 10.745, 23.127], [5.965, 9.414, 23.131], [0.633, 1.407, 23.125], [5.095, 0.071, 23.122], [7.732, 4.075, 23.113], [4.199, 2.744, 23.104]]}, "structure_relaxed_in_r2scan": {"lattice_angstrom": [[8.005, 0.0, 0.0], [0.0, 12.007, 0.0], [-0.184, 5.464, 38.263]], "species": ["Ta", "Ta", "Ta", "Ta", "Ta", "Ta", "Ta", "Ta", "Ta", "Pd", "Pd", "Pd", "Pd", "Pd", "Pd", "Pd", "Pd", "Pd", "Pd", "Pd", "Pd", "Pd", "Pd", "Pd", "Pd", "Pd", "Pd", "Be", "Be", "Be", "Be", "Be", "Te", "Te", "Te", "Te", "Te", "Te", "Be", "Be", "Be", "Be", "Be", "Be", "Te", "Te", "Te", "Te", "Te", "Te", "Be", "Be", "Be", "Be", "Be", "Be", "Te", "Te", "Te", "Te", "Te", "Te", "Be", "Be", "Be", "Be", "Be", "Be", "Te", "Te", "Te", "Te", "Te", "Te", "Be", "Be", "Be", "Be", "Be", "Be", "Te", "Te", "Te", "Te", "Te", "Te", "Be", "Be", "Be", "Be", "Be", "Be", "Te", "Te", "Te", "Te", "Te", "Te", "Be", "Be", "Be", "Be", "Be", "Be", "Te", "Te", "Te", "Te", "Te", "Te", "Be", "Be", "Be", "Pd", "Te", "Te", "Te", "Te", "Te", "Te", "Be", "Be", "Pd", "Pd", "Pd", "Pd", "Pd", "Pd", "Pd", "Pd", "Pd", "Pd", "Pd", "Pd", "Pd", "Pd", "Pd", "Pd", "Pd", "Pd", "Ta", "Ta", "Ta", "Ta", "Ta", "Ta", "Ta", "Ta", "Ta", "Pd", "Pd", "Pd", "Pd", "Pd", "Pd", "Pd", "Pd", "Pd", "Pd", "Pd", "Pd", "Pd", "Pd", "Pd", "Pd", "Pd", "Pd", "Ta", "Ta", "Ta", "Ta", "Ta", "Ta", "Ta", "Ta", "Ta", "Pd", "Pd", "Pd", "Pd", "Pd", "Pd", "Pd", "Pd", "Pd", "Pd", "Pd", "Pd", "Pd", "Pd", "Pd", "Pd", "Pd", "Pd"], "cartesian_positions_angstrom": [[3.058, 7.264, -13.744], [1.234, 0.634, -13.733], [2.145, 9.958, -13.769], [0.351, 3.317, -13.701], [3.927, 4.581, -13.713], [5.696, 11.285, -13.694], [6.609, 8.606, -13.689], [4.766, 1.927, -13.677], [7.52, 5.97, -13.659], [4.315, 9.305, -12.386], [5.245, 6.553, -12.361], [7.028, 1.326, -12.372], [2.539, 2.597, -12.337], [1.758, 5.317, -12.33], [6.129, 3.94, -12.324], [7.987, 10.606, -12.349], [3.379, 11.882, -12.301], [0.916, 8.024, -12.312], [6.563, 8.571, -10.987], [5.738, 11.306, -10.967], [7.546, 5.986, -10.899], [4.741, 1.933, -10.867], [1.113, 0.652, -10.854], [3.183, 7.306, -10.833], [0.361, 3.333, -10.793], [3.878, 4.573, -10.769], [2.336, 9.964, -10.378], [4.588, 9.522, -10.107], [6.893, 1.583, -10.074], [5.384, 6.223, -10.045], [2.473, 2.23, -10.033], [1.762, 5.73, -10.028], [6.024, 3.968, -8.786], [1.875, 7.991, -8.559], [2.136, 11.931, -8.53], [6.135, 11.965, -8.403], [2.03, 3.974, -8.392], [5.77, 7.978, -8.4], [0.138, 11.948, -7.074], [4.112, 0.028, -7.083], [7.883, 8.024, -7.106], [4.105, 3.993, -7.074], [7.947, 3.982, -7.083], [3.796, 8.0, -7.007], [4.022, 2.01, -5.67], [3.994, 5.985, -5.657], [3.985, 10.023, -5.653], [0.008, 1.983, -5.684], [-0.024, 6.0, -5.707], [0.01, 9.979, -5.653], [6.004, 10.006, -4.245], [6.004, 2.001, -4.245], [6.004, 6.004, -4.245], [2.001, 10.006, -4.245], [2.001, 2.001, -4.245], [2.001, 6.004, -4.245], [6.004, 12.007, -2.83], [6.004, 4.002, -2.83], [6.004, 8.005, -2.83], [2.001, 12.007, -2.83], [2.001, 4.002, -2.83], [2.001, 8.005, -2.83], [0.0, 8.005, -1.415], [0.0, 0.0, -1.415], [0.0, 4.002, -1.415], [4.002, 8.005, -1.415], [4.002, 0.0, -1.415], [4.002, 4.002, -1.415], [0.0, 10.006, 0.0], [0.0, 2.001, 0.0], [0.0, 6.004, 0.0], [4.002, 10.006, 0.0], [4.002, 2.001, 0.0], [4.002, 6.004, 0.0], [2.001, 6.004, 1.415], [2.001, 10.006, 1.415], [2.001, 2.001, 1.415], [6.004, 6.004, 1.415], [6.004, 10.006, 1.415], [6.004, 2.001, 1.415], [2.001, 8.005, 2.83], [2.001, 12.007, 2.83], [2.001, 4.002, 2.83], [6.004, 8.005, 2.83], [6.004, 12.007, 2.83], [6.004, 4.002, 2.83], [4.002, 4.002, 4.245], [4.002, 8.005, 4.245], [4.002, 0.0, 4.245], [8.005, 4.002, 4.245], [8.005, 8.005, 4.245], [8.005, 0.0, 4.245], [3.95, 6.005, 5.646], [3.997, 10.006, 5.671], [4.044, 2.001, 5.641], [-0.038, 6.009, 5.664], [0.014, 10.0, 5.669], [8.042, 2.003, 5.648], [5.936, 5.899, 7.064], [2.055, 2.016, 7.069], [6.022, 10.024, 7.074], [6.056, 2.014, 7.079], [1.952, 5.99, 7.103], [1.989, 10.047, 7.128], [5.774, 7.989, 8.413], [2.303, 0.021, 8.484], [5.867, 3.957, 8.516], [2.067, 4.02, 8.484], [6.145, 12.012, 8.52], [1.864, 7.995, 8.614], [7.746, 7.554, 9.578], [7.996, 3.994, 9.623], [0.25, 0.4, 9.486], [3.803, 7.927, 10.468], [7.454, 5.792, 11.171], [0.362, 2.139, 11.223], [3.363, 5.39, 11.661], [4.982, 0.468, 11.71], [1.425, 10.624, 11.818], [5.904, 9.11, 11.769], [2.398, 8.116, 12.275], [4.193, 2.824, 12.435], [5.576, 4.72, 12.994], [1.976, 3.381, 12.992], [3.73, 10.07, 12.977], [1.202, 6.131, 13.046], [6.437, 2.155, 13.053], [2.756, 0.819, 13.03], [0.196, 8.643, 13.097], [7.217, 11.432, 13.103], [4.562, 7.342, 13.119], [7.734, 4.078, 14.573], [6.906, 6.718, 14.565], [0.629, 1.458, 14.584], [5.029, 0.097, 14.552], [3.305, 5.37, 14.572], [5.911, 9.348, 14.561], [1.496, 10.773, 14.559], [4.194, 2.739, 14.627], [2.414, 8.114, 14.627], [5.539, 4.719, 15.971], [7.26, 11.421, 15.941], [1.949, 3.405, 15.988], [1.098, 6.086, 15.965], [2.83, 0.759, 15.97], [0.178, 8.743, 15.963], [4.633, 7.381, 15.97], [6.415, 2.082, 15.98], [3.736, 10.098, 15.981], [6.86, 6.737, 17.378], [3.301, 5.406, 17.376], [7.752, 4.082, 17.396], [5.959, 9.404, 17.36], [2.411, 8.088, 17.399], [5.063, 0.07, 17.367], [1.504, 10.754, 17.353], [4.182, 2.74, 17.402], [0.616, 1.4, 17.394], [4.632, 7.409, 18.845], [1.08, 6.081, 18.848], [5.517, 4.741, 18.846], [3.738, 10.082, 18.836], [0.176, 8.746, 18.84], [2.847, 0.74, 18.844], [7.286, 11.407, 18.837], [1.961, 3.405, 18.856], [6.408, 2.072, 18.846], [2.405, 8.081, 20.258], [6.85, 6.747, 20.248], [3.296, 5.41, 20.262], [1.514, 10.74, 20.247], [5.961, 9.415, 20.263], [0.628, 1.398, 20.257], [5.072, 0.076, 20.257], [7.739, 4.076, 20.254], [4.186, 2.74, 20.257], [4.624, 7.417, 21.664], [1.062, 6.077, 21.664], [5.514, 4.749, 21.657], [3.738, 10.077, 21.666], [0.177, 8.744, 21.664], [2.856, 0.737, 21.666], [7.303, 11.408, 21.66], [1.96, 3.407, 21.667], [6.416, 2.069, 21.657], [2.39, 8.073, 23.124], [6.835, 6.745, 23.125], [3.29, 5.406, 23.128], [1.521, 10.754, 23.124], [5.963, 9.407, 23.136], [0.63, 1.419, 23.129], [5.094, 0.06, 23.126], [7.735, 4.078, 23.111], [4.196, 2.736, 23.11]]}}], "notes_on_the_results": {"notes": ["in cell 1 the two interfaces together are rich in the semiconductor's anions, as the search could choose among a face's endings and add atoms; a real contact with fewer to draw on could have another barrier", "at hole barriers under 0.00 eV the Fermi level is inside r²SCAN's own valence band, whose holes may hold the barrier up", "in 1 of its 4 cells the two crystals have mixed, so the interface isn't abrupt: the barrier there is that of the mixed layer found, and not of the contact's own crystal and face, and the interface energy includes the heat of that reaction, as far as this thin cell and short search let it go", "the search could add or remove atoms at the chemical potentials given, as if from a reservoir, and the interface energy includes what that gained; had the two crystals been their only source, with pure elements left over, the same cells would give 1.68 J/m², or less if those elements reacted in turn"]}, "run_times": ["structure search with the learned potential PET-MAD, 7 runs (92 to 194 atoms): 518 to 1,018 s each on 16 vCPUs (AMD EPYC).", "r²SCAN relaxation in our DFT code, 4 runs (92 to 194 atoms): 118 to 262 s each on 16 vCPUs (AMD EPYC).", "r²SCAN single point in our DFT code (92 atoms): 436 s on 16 vCPUs (AMD EPYC).", "r²SCAN single point in our DFT code, 2 runs (126 to 142 atoms): 237 to 321 s each on 16 vCPUs (AMD EPYC, Intel Xeon).", "r²SCAN single point in our DFT code (194 atoms): 156 s on 60 vCPUs (AMD EPYC)."]}